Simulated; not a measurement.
{"formula": "La2O3", "space_group": "P-3m1", "property": "the elastic constants, and the bulk, shear and Young's moduli", "method": {"name": "small strains, starting from the crystal as relaxed in vdW-DF3-opt2", "program": "VASP 6.6.1", "run_in": "vdW-DF3-opt2", "as_run": ["VASP strained the relaxed crystal, in vdW-DF3-opt2."], "by_quantity": ["bulk modulus: vdW-DF3-opt2, Hill's mean"], "in_general": "The cell is strained slightly along each independent direction, its atoms are relaxed, and the elastic constants are read from the stresses, in the ground state's own method and magnetic order. The moduli are Hill's means for a dense polycrystal at 0 K. They say how a perfect crystal gives at first, and nothing of when it yields or breaks. Our DFT code, VASP or ABINIT gives the forces and stresses, and our own scripts fit the constants to them. Outside our DFT code they also relax the atoms, and they correct VASP's stress for its cutoff."}, "notes": ["VASP strained the relaxed crystal, in vdW-DF3-opt2."], "caution": "Some of these results are doubtful; see the notes after them.", "structure": {"cell": {"a": 3.924, "c": 6.078}, "sites": [["La", "2d", "1/3", "2/3", 0.2454], ["O", "1a", 0, 0, 0], ["O", "2d", "1/3", "2/3", 0.646]], "relaxed_in": "vdW-DF3-opt2", "starting_structure": "a calculated one from the Materials Project"}, "values": {"bulk_modulus_in_GPa": 121, "shear_modulus_in_GPa": 44, "Young's_modulus_in_GPa": 118}, "notes_on_the_results": {"notes": ["Elastic constants in GPa (atoms relaxed under strains of about 1%, x along a and y in the plane of a and b): C₁₁ = 210, C₁₂ = 126, C₁₃ = 84.5, C₃₃ = 131, C₄₄ = 64.9, C₁₄ = 28.3.", "A polycrystal, by Hill's mean: bulk modulus 121 GPa, shear modulus 44.0 GPa, Young's modulus 118 GPa, Poisson's ratio 0.34. The crystal is so anisotropic that the mean is only a rough guide, since Reuss's and Voigt's bounds put the shear modulus between 36.5 and 51.4 GPa."]}, "run_times": {"this_calculation": ["The learned potential PET-OMat, finite-difference Hessian to precondition DFT's relaxation, 4 runs (5 atoms): 13 to 14 s each on 4 vCPUs (AMD EPYC), summing to 55 s.", "VASP, vdW-DF3-opt2 relaxation in a fixed cell for the elastic constants, 4 runs (5 atoms, 288 k-points, 3 steps): 2.1 to 2.4 min each on 16 vCPUs, summing to 8.9 min.", "Together these used 2.4 vCPU-hours."]}}